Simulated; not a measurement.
{"formula": "Rb2KScBr6", "space_group": "P2_1/c", "property": "refractive index and optical absorption", "method": {"name": "r²SCAN+rVV10 by independent particles, moved to HSE06's gap, without excitons, local fields, phonons or spin–orbit coupling", "program": "dft", "known_error": "In our tests on 54 crystals with direct gaps over 1.2 eV, it missed the refractive index measured below the gap by 3% on average, while Abbe numbers were about a quarter too high, and absorption near the edge was often only half the measured."}, "notes": ["The onsets rest on HSE06's gap, which is too narrow in such halides, and leave out excitons, which lower a real edge and so take back part of that error. In our tests on five, that gap lay from 1.5 eV under the measured edge of absorption to 0.3 above it.", "Coordinates of k are in the reciprocal axes of the conventional cell.", "The remaining notes are on the crystal's structure and ground state.", "The gap of a halide in r²SCAN+rVV10 is typically 25 to 35% too narrow, by our tests."], "caution": "Some of these results are doubtful; see the notes after them.", "values": {"refractive_index_at_long_wavelengths": 1.73, "electronic_permittivity": 2.99, "refractive_index_at_589_nm": 1.77, "birefringence_at_long_wavelengths": 0.005, "birefringence_at_589_nm": 0.006, "abbe_number": 28, "onset_of_direct_absorption_at_1_per_μm_eV": 4.9, "onset_above_band_gap_eV": 0.06, "onset_of_direct_absorption_at_10_per_μm_eV": 4.98, "direct_absorption_at_589_nm_per_μm": 0, "efficiency_of_an_ideal_solar_cell_0.5_μm_thick_by_direct_absorption_percent": 0.0}, "structure": {"cell": {"a": 7.596, "b": 8.206, "c": 13.537, "beta": 124.47}, "sites": [["Rb", "4e", 0.283, 0.0805, 0.753], ["K", "2a", 0, 0, 0], ["Sc", "2d", 0.5, 0, 0.5], ["Br", "4e", 0.1779, 0.0214, 0.2723], ["Br", "4e", 0.2539, 0.6692, 0.0444], ["Br", "4e", 0.3827, 0.2214, 0.0478]], "relaxed_in": "r²SCAN+rVV10", "starting_structure": "a calculated one from the Open Quantum Materials Database"}, "ground_state": {"method": "r²SCAN+rVV10", "program": "dft", "energy_above_hull_meV_per_atom": 12, "magnetic_order": "none"}, "notes_on_the_results": {"notes": ["Every transition is moved up by 1.01 eV, which makes the least direct gap 4.89 eV, as in HSE06. The band gap in HSE06 is 4.85 eV, and without phonons nothing is absorbed between the two.", "The transition across r²SCAN+rVV10's least direct gap, at the zone-boundary point k = (0.5, 0.5, −0.5), is forbidden or nearly so: its Kane energy 2|p|²/m is under 0.01 eV. The first transition at that point whose mean Kane energy is 1 eV or more lies 0.22 eV higher. But absorption is strong just above that gap, so the transition across the least direct gap doesn't describe the edge.", "The polarisations' onsets lie close together: their spread, from where one reaches 1 per μm to where all do, is 0.01 eV.", "Up to 12 eV, the mean ε₂, smoothed by 0.1 eV, has peaks of 3.3 at 5.5 eV, 2.7 at 6.4 eV, 3.9 at 7.7 eV and 3.7 at 9.9 eV.", "Spin–orbit coupling, which is left out, narrows the band gap by 0.10 eV, and may move the onsets by as much.", "The remaining notes are on the crystal's structure and ground state.", "Learned potentials relaxed some other structures of this formula and put them higher, and DFT didn't calculate them, so one may still be lower."]}, "run_times": {"this_property": ["HSE06 single point with band energies (20 atoms, 8 k-points, bands at 5 k-points): 20 s on 16 vCPUs (AMD EPYC).", "r²SCAN+rVV10 single point with independent-particle optics (20 atoms, 24 k-points, 12-point k-mesh for the optics, 209 bands, k·p interpolation between the k-points): 24 s on 16 vCPUs (AMD EPYC).", "r²SCAN+rVV10 single point with independent-particle optics (20 atoms, 24 k-points, 1 k-point for the optics, 66 empty bands): 29 s on 16 vCPUs (Intel Xeon).", "Together these used 19 vCPU-minutes."]}}